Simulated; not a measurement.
{"formula": "CsAg2AuS2", "space_group": "C2/m", "property": "Bader charges", "method": {"name": "r²SCAN+rVV10, with Bader's analysis of the density", "program": "our DFT code", "known_error": "In our tests on over 100 crystals, our DFT code's and VASP's mean charges of an element differed by 0.01 e in the median, and by about 0.3 e at most, in perchlorates, where our DFT code's match a calculation with all the electrons."}, "notes": ["A Bader charge is not an oxidation state: in a salt it's usually smaller, and in an alloy it also counts how the atoms share the space.", "Our own script averages the atoms' charges, and gives any maximum of the density on a bond between two like atoms of a non-metal or metalloid to those atoms.", "The values leave out spin–orbit coupling.", "The remaining notes are on the crystal's structure and ground state.", "r²SCAN+rVV10 puts Cu's and Ag's filled d levels too high, so such a compound's gap is typically 0.6 to 1.1 eV too narrow, and can close."], "structure": {"cell": {"a": 10.511, "b": 5.871, "c": 5.5, "beta": 92.16}, "sites": [["Cs", "2a", 0, 0, 0], ["Ag", "4f", 0.25, 0.25, 0.5], ["Au", "2d", 0, 0.5, 0.5], ["S", "4i", 0.3353, 0, 0.2043]], "relaxed_in": "r²SCAN+rVV10", "starting_structure": "a calculated one from the Open Quantum Materials Database"}, "values": {"mean_charges_e": {"Cs": 0.82, "Ag": 0.27, "Au": -0.05, "S": -0.65}, "mean_basin_volumes_Å3": {"Cs": 36.9, "Ag": 24.7, "Au": 29.2, "S": 27.0}}, "ground_state": {"method": "r²SCAN+rVV10", "program": "our DFT code", "energy_above_hull_meV_per_atom": 5, "magnetic_order": "none"}, "run_times": {"this_property": ["Our DFT code, r²SCAN+rVV10 single point with Bader charges (6 atoms, 240 k-points): 27 s on 4 vCPUs (Intel Xeon)."]}}